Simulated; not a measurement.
{"formula": "Sc2InS", "space_group": "R3m", "property": "orbital make-up of the electronic states", "method": {"name": "r²SCAN, with Löwdin's projections of the states", "program": "our DFT code", "known_error": "In our tests on 61 crystals, our DFT code and VASP agreed within 0.05 eV on a centre and 1 point on a share nine times in ten, but another choice of orbitals often changes a share by 10 to 60% of itself, and typically moves a centre by 0.1 eV, or by 0.3 for an early metal's d and 0.7 for a metal's p."}, "notes": ["Our DFT code projects the states on free atoms' orbitals, made orthogonal by Löwdin's method, and our own script averages over energy, so counts and shares are approximate.", "A shell's centre is the mean energy of the middle 80% of its filled states, over all its element's atoms, and its marks are the means around their 10% and 90% points. Its count includes its share of the bonds, so a formally empty shell has one too.", "Energies are from the Fermi level, and states are counted down to −17 eV. A shell may have gaps between its marks, so its centre is a mean and needn't be a level. Weight in a distant band can pull a mark far out, and the centre too.", "Densities of states are of both spins, and are converged to about 5%, except beside narrow peaks and in dips. Those at the Fermi level are averaged over about 0.1 eV, so beside a steep edge they take in its tail.", "The rest of the states lies in shells that aren't named, such as most elements' outer s, or in no orbital, as between the atoms. Most metals' empty p shells aren't projected on, so their neighbours' counts and shares take in part of that weight.", "The d shell of Sc is wide enough to take in part of the neighbours' states, so its weight in the filled states and at the Fermi level can be too high.", "These states are calculated without spin–orbit coupling, which would split In 5p."], "caution": "The crystal's structure or ground state is in some doubt; see the notes after the results.", "values": {"filled_shells": {"Sc 3d": {"electrons_per_atom": 1.9, "centre_eV": -2.25, "lower_mark_eV": -7.5, "upper_mark_eV": -0.2}, "In 5s": {"electrons_per_atom": 1.3, "centre_eV": -5.14, "lower_mark_eV": -7.3, "upper_mark_eV": -2.6}, "In 5p": {"electrons_per_atom": 2.3, "centre_eV": -1.92, "lower_mark_eV": -5.8, "upper_mark_eV": -0.5}, "S 3p": {"electrons_per_atom": 4.7, "centre_eV": -5.41, "lower_mark_eV": -6.6, "upper_mark_eV": -4.3}}, "states_at_the_fermi_level_per_eV_per_atom": 0.46, "mean_states_per_eV_per_atom_in_ranges_from_the_fermi_level": {"−1.5 to 0 eV": 0.62, "−0.3 to 0 eV": 0.64, "0 to 0.3 eV": 0.42, "0 to 1.5 eV": 0.62}, "shares_at_the_fermi_level_percent": {"Sc 3d": 76, "In 5p": 12, "In 5s": 2, "S 3p": 1, "the rest": 8}, "states_at_the_fermi_level_per_eV_per_atom_of_its_element": {"Sc 3d": 0.71, "In 5s": 0.036, "In 5p": 0.22, "S 3p": 0.024}}, "structure": {"cell": {"a": 3.55, "c": 23.085}, "sites": [["Sc", "3a", 0, 0, 0], ["Sc", "3a", 0, 0, 0.2041], ["In", "3a", 0, 0, 0.4352], ["S", "3a", 0, 0, 0.6031]], "relaxed_in": "r²SCAN", "starting_structure": "a calculated one from the Alexandria database"}, "ground_state": {"method": "r²SCAN", "program": "our DFT code", "energy_above_hull_meV_per_atom": 55, "magnetic_order": "none"}, "notes_on_the_results": {"notes": ["Within 1.5 eV of the Fermi level the density of states, per eV and atom and averaged over about 0.1 eV, is highest (1.13) at +1.35 eV. Within 1.5 eV of the Fermi level it is lowest (0.37) at −1.10 eV.", "The remaining notes are on the crystal's structure and ground state.", "Another structure of this formula, one from Alexandria in space group R-3m, lies 32 meV per atom below the crystal."]}, "run_times": {"this_property": ["Our DFT code, r²SCAN single point with density of states (4 atoms, 12×12×12 k-mesh, 22×22×22 k-mesh for the density of states): 28 s on 16 vCPUs (AMD EPYC)."]}}